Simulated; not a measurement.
{"formula": "LaNi3Ir2", "space_group": "Cmmm", "property": "Mössbauer parameters", "of": {"nucleus": "193Ir"}, "method": {"name": "r²SCAN", "program": "dft", "known_error": "These runs use's own PAW data, which differ from the ground state's."}, "notes": ["Spin–orbit coupling is left out, which can move the gradients at and beside Ir. In our tests it moved some heavy elements' by next to nothing, and Bi's in Bi₂Se₃ by over half."], "structure": {"cell": {"a": 5.268, "b": 8.747, "c": 4.008}, "sites": [["La", "2a", 0, 0, 0], ["Ni", "2c", 0.5, 0, 0.5], ["Ni", "4i", 0, 0.3422, 0], ["Ir", "4f", 0.25, 0.25, 0.5]], "relaxed_in": "r²SCAN", "starting_structure": "a guess, made by putting other elements into another crystal's structure, and relaxing or resizing it with learned potentials"}, "values": {"sites": {"Ir": {"isomer_shift_mm_per_s": 1.5, "quadrupole_splitting_mm_per_s": -3.63, "Vzz_1e21_V_per_m2": -22.8, "asymmetry": 0.44, "Vzz_axis": "at 53° to its shortest bond (to Ni)"}}}, "ground_state": {"method": "r²SCAN", "program": "dft", "energy_above_hull_meV_per_atom": 14, "magnetic_order": "none"}, "notes_on_the_results": {"notes": ["The parameters are for atoms at rest. Velocities are for the γ ray of 73 keV. The splitting has the sign of eQVzz, for the ground level's tabulated quadrupole moment Q of +751 mb (Stone, IAEA, INDC(NDS)-0833, 2021).", "By Löwdin's projections in the DFT code, Ir's d orbitals hold 8.03 electrons, and dxy + dx²−y² − (dxz + dyz)/2 − dz² is +0.24, with z along the axis of Vzz. These counts move charge from anions to cations, so they compare only between sites with like neighbours, and to about 0.03 electron. A positive imbalance makes Vzz more positive, but uneven p orbitals, which aren't counted, often outweigh it.", "The isomer shift is against Ir metal, from the density at the nucleus by a straight line that is fitted to the measured shifts of 7 sites. So few sites make the known error itself unsure, and five of them are complex ions, which we calculated in salts of our own choice.", "The remaining notes are on the crystal's structure and ground state.", "The crystal lies 14 meV per atom above another structure of this formula, one built by analogy with a form of LaIr₂Zn₃, in space group P6/mmm."]}, "run_times": {"this_property": ["r²SCAN single point with electric field gradients (6 atoms, 4,352 k-points): 65 s on 4 vCPUs (Intel Xeon).", "r²SCAN single point with electric field gradients on a coarser k-mesh as a check (6 atoms, 2,048 k-points): 25 s on 4 vCPUs (Intel Xeon).", "r²SCAN single point (6 atoms, 960 k-points): 41 s on 4 vCPUs (AMD EPYC).", "Together these used 8.7 vCPU-minutes."]}}